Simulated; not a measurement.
{"formula": "BaSc2F8", "space_group": "C2/m", "property": "Bader charges", "method": {"name": "r²SCAN, with Bader's analysis of the density", "program": "our DFT code", "known_error": "In our tests on over 100 crystals, our DFT code's and VASP's mean charges of an element differed by 0.01 e in the median, and by about 0.3 e at most, in perchlorates, where our DFT code's match a calculation with all the electrons."}, "notes": ["A Bader charge is not an oxidation state: in a salt it's usually smaller, and in an alloy it also counts how the atoms share the space.", "Our own script averages the atoms' charges, and gives any maximum of the density on a bond between two like atoms of a non-metal or metalloid to those atoms.", "The remaining notes are on the crystal's structure and ground state.", "The gap of a halide in r²SCAN is typically 25 to 35% too narrow, by our tests."], "values": {"mean_charges_e": {"Ba": 1.75, "Sc": 2.28, "F": -0.79}, "mean_basin_volumes_Å3": {"Ba": 21.5, "Sc": 8.1, "F": 12.2}}, "structure": {"cell": {"a": 6.61, "b": 10.093, "c": 4.097, "beta": 98.14}, "sites": [["Ba", "2a", 0, 0, 0], ["Sc", "4h", 0, 0.3265, 0.5], ["F", "4g", 0, 0.2697, 0], ["F", "4i", 0.4043, 0, 0.2348], ["F", "8j", 0.1893, 0.1429, 0.5566]], "relaxed_in": "r²SCAN", "starting_structure": "a calculated one from the Alexandria database"}, "ground_state": {"method": "r²SCAN", "program": "our DFT code", "energy_above_hull_meV_per_atom": 16, "magnetic_order": "none"}, "run_times": {"this_property": ["Our DFT code, r²SCAN single point with Bader charges (11 atoms, 288 k-points): 17 s on 4 vCPUs (AMD EPYC)."]}}